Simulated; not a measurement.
{"material": "amorphous In₈₀Si₂₀ oxide", "nominal_atomic_percent": {"In": 30.77, "O": 61.54, "Si": 7.69}, "how_its_cells_were_made": "The learned potential PET-MAD-S 1.6 cooled 6 melts of about 98 atoms (starting temperature 3200 to 3900 K) at 71 to 87 K/ps, with its pressure corrected to DFT's, to 45% of their starting temperature, and then to 300 K in a few ps. VASP, in r²SCAN+rVV10 without spin, then relaxed each glass's atoms and volume at 0 K. Springs kept the hot anions from pairing. So fast a quench leaves more disorder than a real glass has, and the composition may really crystallise or unmix.", "cell": "Number 5 of 6. One cell's values scatter about the glass's.", "atoms_in_the_cell": {"In": 30, "O": 61, "Si": 8}, "structure": {"method": "A learned potential's quench, last relaxed in r²SCAN+rVV10 by our DFT code.", "cubic_cell_side_angstrom": 10.894, "positions_angstrom": {"In": [[5.3, 0.8, 4.43], [0.67, 5.17, 8.83], [8.11, 1.18, 9.81], [1.25, 1.53, 9.83], [9.47, 7.31, 0.32], [7.73, 4.72, 9.0], [8.55, 10.55, 5.43], [10.57, 8.13, 5.44], [10.5, 9.97, 8.63], [5.78, 2.87, 7.07], [5.92, 3.1, 1.4], [2.8, 1.97, 2.15], [10.78, 1.83, 4.41], [2.56, 2.97, 6.64], [3.94, 5.3, 3.4], [9.94, 2.61, 7.42], [3.87, 7.65, 8.53], [6.0, 6.87, 6.27], [4.56, 1.14, 10.1], [8.13, 8.13, 8.37], [1.4, 4.86, 0.98], [8.78, 4.31, 1.45], [1.58, 8.19, 2.58], [5.94, 10.23, 7.71], [0.61, 5.07, 4.12], [6.81, 10.12, 1.07], [6.16, 6.4, 0.46], [8.67, 5.29, 6.05], [8.07, 7.54, 3.3], [4.78, 8.6, 3.3]], "O": [[4.82, 7.81, 1.22], [4.0, 3.82, 8.08], [1.28, 6.73, 5.42], [1.76, 1.03, 3.74], [7.5, 8.11, 1.26], [1.43, 9.4, 7.89], [10.73, 0.66, 1.92], [2.07, 0.28, 6.14], [3.94, 7.22, 6.4], [2.86, 1.13, 0.32], [4.58, 3.29, 10.58], [6.17, 7.15, 4.19], [8.85, 10.49, 0.44], [7.93, 2.75, 8.34], [6.51, 1.26, 0.33], [4.96, 9.96, 10.71], [4.85, 5.84, 9.63], [7.76, 10.2, 8.79], [1.03, 3.13, 8.2], [9.97, 8.09, 9.39], [0.89, 2.76, 0.63], [4.22, 2.05, 5.9], [10.46, 3.22, 2.72], [6.1, 10.18, 2.99], [2.95, 8.19, 10.23], [9.77, 6.26, 4.59], [10.14, 1.17, 8.97], [2.97, 9.46, 1.71], [10.09, 0.97, 6.16], [4.75, 2.04, 2.78], [5.72, 1.27, 8.43], [10.65, 8.8, 1.53], [3.74, 10.2, 4.37], [6.67, 4.87, 7.0], [9.58, 9.26, 6.87], [3.27, 7.23, 3.54], [9.68, 4.81, 7.85], [8.05, 7.18, 6.5], [2.73, 0.92, 8.51], [8.99, 3.45, 5.2], [2.42, 4.01, 2.65], [3.17, 4.92, 5.41], [9.19, 2.45, 0.53], [5.96, 8.08, 8.03], [5.34, 5.08, 1.97], [10.6, 5.4, 10.7], [7.75, 6.62, 9.84], [7.52, 3.42, 2.9], [2.18, 6.14, 7.77], [6.53, 10.45, 5.75], [8.97, 6.18, 2.01], [3.93, 9.69, 7.6], [0.83, 3.43, 5.41], [9.17, 9.04, 4.13], [1.18, 9.37, 4.33], [8.71, 1.23, 3.86], [7.16, 4.38, 0.13], [0.89, 6.24, 2.41], [6.67, 2.3, 5.17], [0.51, 10.5, 10.55], [2.45, 4.79, 10.1]], "Si": [[10.49, 2.19, 1.44], [2.21, 10.6, 4.62], [2.64, 6.27, 6.2], [10.39, 10.28, 0.9], [3.85, 8.9, 0.45], [3.98, 4.45, 9.6], [7.94, 2.62, 4.25], [2.54, 10.5, 7.56]]}}, "density": {"method": "The volume that VASP's r²SCAN+rVV10 gave after the learned potential's quench.", "known_error": "It was 4% from the measured density (root mean square) in 45 oxide glasses and dense films.", "g_per_cm3": 5.97}, "thermal_conductivity": {"method": "Calculated by the harmonic theory of Allen and Feldman, in r²SCAN+rVV10 without spin, by our plane-wave PAW DFT code. That relaxed the cell's atoms again at its volume, to 0.003 eV/Å, and found its force constants by perturbation theory, at 500 eV and Γ. They were interpolated to 4×4×4 wavevectors, with the long-ranged forces of the Born charges. A mode's diffusivity sums its couplings to the others by the heat flux, and we gave that sum's delta function a Gaussian's standard deviation of 1.1 meV, which is four spacings of the lower half of the modes. The modes have Bose–Einstein statistics, and the structure is frozen at every temperature. Anharmonicity, the long free paths of sound waves, any electrons' heat and a film's interfaces are left out.", "known_error": "It usually reads low, and it failed its check on films. For about 55 bulk oxide glasses at room temperature, it gave a median 0.8 of the measured value, and 0.65 to 1.1 for eight in ten. About a quarter of those were measured as diffusivities, which we multiplied by our own heat capacities. For 19 oxide and nitride films the median was 0.8 too, but that range was 0.5 to 1.6, and it predicted the changes between one laboratory's films no better than assuming none. In–Zn and In–Ga–Zn oxides read 0.45 to 0.75, and no oxide of Hf or Zr could be checked. Other temperatures are nearly unchecked, and the cold values can be much lower still, as Si₃N₄'s was at 100 K.", "cautions": ["Some of these results are doubtful; see the notes after them."], "at_300_k_w_per_m_k": 0.692, "along_x_y_and_z_at_300_k_w_per_m_k": [0.711, 0.676, 0.69], "by_temperature_w_per_m_k": {"100 K": 0.405, "150 K": 0.522, "200 K": 0.601, "250 K": 0.655, "300 K": 0.692, "400 K": 0.738, "500 K": 0.764, "600 K": 0.779}, "notes_on_the_results": {"cautions": ["In this cell, the Bragg reflections are near or over our limit for a glass, so there may be some crystalline order."]}}, "dielectric_response": {"method": "Perturbation theory in r²SCAN+rVV10 by our DFT code, on a shifted 2×2×2 mesh, with the ions' part from the harmonic modes at Γ. One soft mode can dominate that part in a cell.", "known_error": "These weren't themselves checked against measurements. In 356 oxide cells both constants were a median 2% above those of a method in VASP, whose static constant erred by about 25% against measured oxides. That one was 1.6 to 1.8 times too high for five of nine films with much La or Zr, and only 0.4 to 0.6 of the four highest measured constants, those of Nb₂O₅, SrTa₂O₆, LaLuO₃ and a bismuth borate.", "electronic_dielectric_constant": 3.95, "static_dielectric_constant": 12.4, "mean_born_charges_e": {"In": 3.23, "O": -2.02, "Si": 3.25}}, "run_times": ["r²SCAN+rVV10 relaxation, perturbation theory with a field and Allen–Feldman sums in our DFT code (99 atoms): 775 s on 16 vCPUs (AMD EPYC)."]}